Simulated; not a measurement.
{"formula": "BiSb3Te6", "space_group": "R-3m", "property": "Seebeck coefficient against doping and temperature", "of": {"carriers": "holes"}, "method": {"name": "Boltzmann equation at a constant relaxation time, on HSE06's bands with spin–orbit coupling, as our own script fitted them to its levels and r²SCAN's", "program": "The DFT code and BoltzTraP2 26.3.1", "known_error": "In our tests on five undoped semimetals at 300 K, it had the wrong sign in two, and missed the measured coefficients by 8 to 79 μV/K, while it gave another, Fe₂VAl, a false gap of about 1 eV. In later tests with the DFT code on ScAs and WSi₂, whose bands overlap by over 1 eV, it had the right signs, and missed their small coefficients by up to 7 μV/K. In our tests on 16 doped crystals with gaps under 1 eV in r²SCAN, it missed 66 measured coefficients by 20 μV/K in the median, and nine in ten by under 70. Our checks add no k-points between the lines that a note describes, so a value can occasionally be off by several times what they show, above all where many bands cross near an edge, as in a supercell."}, "notes": ["Each mass is that of one parabolic band with as many holes and the same conductivity or Seebeck coefficient. Those are of the holes alone, and count the undoped crystal's own among them.", "The values without an axis are for grains of all orientations side by side.", "While one sign of carrier conducts, the coefficient depends on how the relaxation time changes with energy, and not on its length. The second set of values has scattering in proportion to the density of states, which in doped crystals missed measurements by more, nearly always falling short, and sometimes had the wrong sign.", "The highest power factor is sought among the dopings of 10¹⁷ to 10²¹ per cm³ that give the coefficient the carriers' own sign, and leave the Fermi level within 0.5 eV of the gap.", "Doping only moves the Fermi level in the static crystal's bands, which is crude at 10²¹ per cm³. Phonon drag and polarons are left out, and whether the crystal can be so doped or so heated isn't calculated.", "The remaining notes are on the crystal's structure and ground state.", "The ground state's band edges weren't searched for again with spin–orbit coupling, so its gap with that may be too wide. The ground state's two gaps alone don't show whether spin–orbit coupling has inverted the bands.", "Without spin–orbit coupling, the gap in r²SCAN+rVV10 of a compound of Pb, Bi or Po can be far wider than the real one, as it is in PbTe and Bi₂Te₃.", "With spin–orbit coupling a gap in r²SCAN+rVV10 is usually too narrow, unless the bands are inverted, so it needn't be nearer the real one than the gap without."], "caution": "Some of these results are doubtful; see the notes after them.", "values": {"net_doping_per_cm3": [1e+18, 1e+19, 1e+20, 1e+21], "seebeck_coefficient_microvolt_per_K": {"300 K": [343, 274, 110, 28], "600 K": [70, 204, 179, 55], "900 K": [47, 89, 199, 83]}, "seebeck_coefficient_with_scattering_by_density_of_states_microvolt_per_K": {"300 K": [75, 166, 59, -11], "600 K": [-99, -14, 102, -3], "900 K": [-89, -76, 59, 11]}, "seebeck_coefficient_by_axis_microvolt_per_K": {"a": {"300 K": [325, 270, 108, 26], "600 K": [38, 181, 175, 52], "900 K": [19, 60, 190, 79]}, "c": {"300 K": [447, 295, 121, 35], "600 K": [317, 330, 196, 65], "900 K": [255, 272, 239, 95]}}, "conductivity_over_relaxation_time_1e18_per_ohm_m_s": {"300 K": [0.24, 1.8, 15, 73], "600 K": [1.8, 2.3, 13, 69], "900 K": [4.9, 5.1, 11, 62]}, "conductivity_over_relaxation_time_by_axis_1e18_per_ohm_m_s": {"a": {"300 K": [0.3, 2.3, 19, 83], "600 K": [2.4, 2.9, 15, 78], "900 K": [6.5, 6.6, 13, 71]}, "c": {"300 K": [0.1, 0.9, 8.6, 52], "600 K": [0.62, 1.1, 7.5, 49], "900 K": [1.8, 2.1, 6.6, 44]}}, "undoped_seebeck_coefficient_microvolt_per_K": {"300 K": 37, "600 K": 49, "900 K": 42}, "undoped_seebeck_coefficient_with_scattering_by_density_of_states_microvolt_per_K": {"300 K": -178, "600 K": -106, "900 K": -90}, "undoped_seebeck_coefficient_by_axis_microvolt_per_K": {"a": {"300 K": 4, "600 K": 18, "900 K": 14}, "c": {"300 K": 343, "600 K": 310, "900 K": 253}}, "undoped_conductivity_over_relaxation_time_1e18_per_ohm_m_s": {"300 K": 0.15, "600 K": 1.8, "900 K": 4.9}, "undoped_conductivity_over_relaxation_time_by_axis_1e18_per_ohm_m_s": {"a": {"300 K": 0.2, "600 K": 2.4, "900 K": 6.5}, "c": {"300 K": 0.045, "600 K": 0.59, "900 K": 1.7}}, "undoped_carriers_of_each_sign_per_cm3": {"300 K": 3.9e+17, "600 K": 6.3e+18, "900 K": 2.2e+19}, "fermi_level_below_the_valence_band_top_eV": {"300 K": [-0.06, 0.0, 0.09, 0.31], "600 K": [-0.1, -0.06, 0.06, 0.29], "900 K": [-0.13, -0.11, 0.01, 0.27]}, "conductivity_mass_in_electron_masses": {"300 K": [0.15, 0.16, 0.18, 0.39], "600 K": [0.2, 0.2, 0.22, 0.41], "900 K": [0.26, 0.26, 0.28, 0.45]}, "seebeck_mass_in_electron_masses": {"300 K": [0.81, 0.84, 0.87, 0.93], "600 K": [0.87, 0.87, 0.88, 0.93], "900 K": [0.91, 0.91, 0.92, 0.97]}, "highest_power_factor_over_relaxation_time_1e10_W_per_m_K2_s": {"300 K": 20, "600 K": 41, "900 K": 59}, "doping_at_that_power_factor_per_cm3": {"300 K": 5e+19, "600 K": 1e+20, "900 K": 3e+20}, "seebeck_coefficient_at_that_power_factor_microvolt_per_K": {"300 K": 150, "600 K": 158, "900 K": 150}, "gap_of_these_bands_eV": 0.14}, "structure": {"cell": {"a": 8.628, "c": 31.106}, "sites": [["Bi", "6c", 0, 0, 0.3984], ["Sb", "18h", 0.1659, 0.8341, 0.9363], ["Te", "3a", 0, 0, 0], ["Te", "6c", 0, 0, 0.2162], ["Te", "9e", 0.5, 0, 0], ["Te", "18h", 0.1621, 0.8379, 0.1192]], "relaxed_in": "r²SCAN+rVV10", "starting_structure": "an ordered model of a disordered alloy, made by putting other elements into a structure from the Materials Project or the Crystallography Open Database and relaxing it with the learned potential PET-OMat"}, "ground_state": {"method": "r²SCAN+rVV10", "program": "dft", "energy_above_hull_meV_per_atom": 0, "magnetic_order": "none"}, "notes_on_the_results": {"notes": ["The bands are r²SCAN's, corrected by a fit to HSE06's own levels at 34 k-points. Near the edges the fit misses a point that is left out of it by about 3 meV, on average.", "The bands have a gap of 0.14 eV, against a gap of 0.12 eV in r²SCAN with spin–orbit coupling. A narrow gap or an overlap can change much with the method, and these results with it. HSE06 was made self-consistent on a thin k-mesh, which can widen a narrow gap by about 0.05 eV.", "Within 0.3 eV of their top, the valence bands have maxima at Γ (one valley) and at a point near k = (0.2, 0, 1.2) (6 valleys, 0.03 eV lower). Here k is in the reciprocal axes of the conventional cell. Valleys with a barrier of under 15 meV between them count as one. Where two bands cross, the interpolation can make the crossing look like a valley.", "The sums count the calculated bands' states within 1.2 eV of the band edges, with BoltzTraP2's limit on the Fermi function's argument (fd._FD_XMAX) set to 60. For the second set, our script finds the mean squared velocity at each energy in bins of 0.005 meV, on up to eight randomly shifted k-meshes.", "BoltzTraP2 interpolated the bands from 1,007 k-points that symmetry leaves distinct, and misses further points near the edges by about 1 meV. The crystal's lattice planes lie up to 10.4 Å apart, so each k-point near a band edge was put on a line of 12 across the zone, at right angles to those planes. As a check, the sums were repeated with lines of half as many, and with a Fourier series that is smoother from one line to the next, and on a coarser mesh of the interpolated bands, each time with other random shifts. That changes the given tables of Seebeck coefficients and conductivities by 2% or less, with a coefficient's size taken as at least 86 μV/K and at most 500.", "The undoped crystal's own electrons and holes change the coefficient by 10 μV/K or more up to 10¹⁸ per cm³ at 300 K, up to 10¹⁹ at 600 K and up to 10²⁰ at 900 K, and the second set's often at heavier doping and lower temperature too. Those values hang on the gap, and on giving electrons and holes the same relaxation time.", "The undoped values hang on the gap, and the coefficient above all on the assumption that electrons and holes have the same relaxation time. At 300, 600 and 900 K the two sets disagree even in its sign, so the bands alone don't settle it."]}, "run_times": {"this_property": ["r²SCAN single point (20 atoms, 16 k-points): 11 s on 4 vCPUs (AMD EPYC).", "r²SCAN single point (20 atoms, 108 k-points): 8 s on 16 vCPUs (AMD EPYC).", "r²SCAN single point with band energies, 3 runs (20 atoms, 49 k-points): from 10 s (bands at 14 k-points) to 16 s (bands at 39 k-points) on 16 vCPUs (AMD EPYC), summing to 37 s.", "r²SCAN+SOC single point with band energies, 26 runs (20 atoms, 36 k-points): from 22 s (bands at 2 k-points) to 4.1 min (bands at 48 k-points) on 16 vCPUs, summing to 47 min.", "Gaussian-process model of a hybrid's correction to the bands, 3 runs: 1 to 2 s each on 4 vCPUs (AMD EPYC), summing to 4 s.", "HSE06+SOC single point with band energies, 5 runs (20 atoms, 2×2×2 k-mesh, bands at 6 k-points, light settings): 3.2 to 3.8 min each on 32 vCPUs (AMD EPYC), summing to 17 min.", "BoltzTraP2, band interpolation and Boltzmann transport, 4 runs (20 atoms, 15 bands): from 23 s to 57 s (both of those: 1,007 irreducible k-points) on 4 vCPUs (Intel Xeon), summing to 2.8 min.", "BoltzTraP2, band interpolation and search for valleys (20 atoms, 15 bands, 284 irreducible k-points): 7 s on 4 vCPUs (Intel Xeon).", "Together these used 22 vCPU-hours."]}}